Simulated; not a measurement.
{"formula": "Sr2YbSbBr3", "space_group": "P4/mmm", "property": "Mössbauer parameters", "of": {"nucleus": "121Sb"}, "method": {"name": "r²SCAN+rVV10", "program": "dft", "known_error": "In our tests its isomer shifts missed 16 measured ones by 0.5 mm/s on average, and its quadrupole couplings missed 83 measured ones of various elements, three of them Sb's, by 10% in the median."}, "notes": ["The parameters are for atoms at rest. Velocities are for the γ ray of 37.13 keV. The coupling is eQVzz, for the ground level's tabulated quadrupole moment Q of −543 mb (Stone, IAEA, INDC(NDS)-0833, 2021).", "The isomer shift is against InSb, from the density at the nucleus by a straight line that is fitted to the measured shifts of 16 sites. In our tests that line put InSb itself at +0.47 mm/s, and not at zero. How well it ranks similar crystals hasn't been tested.", "Spin–orbit coupling is left out, which can move the gradients at and beside Yb and Sb. In our tests it moved some heavy elements' by next to nothing, and Bi's in Bi₂Se₃ by over half.", "The remaining notes are on the crystal's structure and ground state.", "r²SCAN binds trivalent Yb too weakly, by about 0.6 eV for each Yb atom beyond its usual error, and divalent YbCl₂ by 0.4, in our tests against measurement.", "r²SCAN puts ytterbium's filled 4f states too high, so the real gap may be much wider than r²SCAN's.", "The ground state's two gaps alone don't show whether spin–orbit coupling has inverted the bands.", "With spin–orbit coupling a gap in r²SCAN+rVV10 is usually too narrow, unless the bands are inverted, so it needn't be nearer the real one than the gap without."], "structure": {"cell": {"a": 6.323, "c": 6.17}, "sites": [["Sr", "2e", 0, 0.5, 0.5], ["Yb", "1a", 0, 0, 0], ["Sb", "1b", 0, 0, 0.5], ["Br", "1d", 0.5, 0.5, 0.5], ["Br", "2f", 0, 0.5, 0]], "relaxed_in": "r²SCAN+rVV10", "starting_structure": "a calculated one from the Open Quantum Materials Database"}, "values": {"sites": {"Sb": {"isomer_shift_mm_per_s": 1.71, "quadrupole_coupling_mm_per_s": -2.05, "Vzz_1e21_V_per_m2": 4.67, "asymmetry": 0, "Vzz_axis": "along c (towards a neighbouring Yb)"}}}, "ground_state": {"method": "r²SCAN+rVV10", "program": "dft", "energy_above_hull_meV_per_atom": 73, "magnetic_order": "none"}, "notes_on_the_results": {"notes": ["By Löwdin's projections, Sb's valence shell holds 1.41 s and 4.12 p electrons, of which the p orbital along the axis of Vzz holds 1.38 electrons, and the two across it 1.37 each on average. These counts move charge from anions to cations, so they compare only between sites with like neighbours, and to about 0.03 electron. In our tests an imbalance of under 0.2 electron followed the gradient poorly. In a few test crystals an s electron was worth about −19 mm/s of shift, and a p electron +1."]}, "run_times": {"this_property": ["r²SCAN+rVV10 single point with electric field gradients (7 atoms, 150 k-points): 30 s on 4 vCPUs (Intel Xeon).", "r²SCAN+rVV10 single point (7 atoms, 150 k-points): 36 s on 4 vCPUs (Intel Xeon).", "Together these used 4.4 vCPU-minutes."]}}